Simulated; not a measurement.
{"formula": "Ga2O3", "space_group": "C2/m", "property": "the elastic constants, and the bulk, shear and Young's moduli", "method": {"name": "small strains, starting from the crystal as relaxed in BLYP", "program": "our DFT code", "run_in": "BLYP", "as_run": ["Our DFT code strained the relaxed crystal, in BLYP."], "in_general": "The cell is strained slightly along each independent direction, its atoms are relaxed, and the elastic constants are read from the stresses, in the ground state's own method and magnetic order. The moduli are Hill's means for a dense polycrystal at 0 K. They say how a perfect crystal gives at first, and nothing of when it yields or breaks. Our DFT code, VASP or ABINIT gives the forces and stresses, and our own scripts fit the constants to them. Outside our DFT code they also relax the atoms, and they correct VASP's stress for its cutoff."}, "notes": ["Our DFT code strained the relaxed crystal, in BLYP."], "values": {"bulk_modulus_in_GPa": 146, "shear_modulus_in_GPa": 66, "Young's_modulus_in_GPa": 171}, "structure": {"cell": {"a": 12.594, "b": 3.111, "c": 5.929, "beta": 103.71}, "sites": [["Ga", "4i", 0.0894, 0, 0.2937], ["Ga", "4i", 0.3419, 0, 0.1867], ["O", "4i", 0.1612, 0, 0.6086], ["O", "4i", 0.1743, 0, 0.0663], ["O", "4i", 0.4957, 0, 0.7576]], "relaxed_in": "BLYP", "starting_structure": "a measured one from the Crystallography Open Database"}, "notes_on_the_results": {"notes": ["Elastic constants in GPa (atoms relaxed under strains of about 1%, x along a and y in the plane of a and b): C₁₁ = 202, C₁₂ = 106, C₁₃ = 102, C₂₂ = 299, C₂₃ = 53.0, C₃₃ = 300, C₄₄ = 32.8, C₅₅ = 66.8, C₆₆ = 88.6, C₁₅ = −15.9, C₂₅ = 13.8, C₃₅ = 7.3, C₄₆ = 12.0.", "A polycrystal, by Hill's mean: bulk modulus 146 GPa, shear modulus 65.5 GPa, Young's modulus 171 GPa, Poisson's ratio 0.31."]}, "run_times": {"this_calculation": ["Our DFT code, BLYP relaxation in a fixed cell for the elastic constants, 5 runs (10 atoms, 160 k-points): from 8 s (2 steps) to 58 s (6 steps) on 4 vCPUs, summing to 1.9 min.", "Our DFT code, BLYP relaxation in a fixed cell for the elastic constants, 4 runs (10 atoms, 160 k-points, 5 steps): 19 to 25 s each on 16 vCPUs, summing to 92 s.", "Together these used 32 vCPU-minutes."]}}